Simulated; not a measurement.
{"formula": "Sc6Fe2Sn", "space_group": "Immm", "property": "magnetocrystalline anisotropy and orbital moments", "method": {"name": "r²SCAN with spin–orbit coupling, in the projected form, by second variation, summed by tetrahedra", "program": "dft", "known_error": "On 20 ferromagnetic metals in our tests, given their measured structures and orders, it had the measured easy direction for 16 and the anisotropy constant within a factor of two for 10, but another order can reverse its sign. r²SCAN has no unique form for spins that can tilt. On 60 random magnets with small cells, in the DFT code but with smearing, older PAW data and coarser k-meshes, the spin–orbit part in its multicollinear form, which we trust less, differed from the projected form's by a median of 21%, and had the other sign for 6. In the projected form, second variation came within 10% of self-consistent runs for 56 of the 58 of those that had both."}, "notes": ["The anisotropy is for 0 K, and includes the dipolar energy. We haven't tested the orbital moments against measurements.", "An element's sites are numbered as they come in the structure.", "The remaining notes are on the crystal's structure and ground state.", "r²SCAN puts the magnetic metals Cr, Fe and Co too low in energy beside many of their compounds, so one that has been made can seem unstable, most of all where that element is among its competing phases.", "r²SCAN can give a metal moments that are too large, or that the real one lacks, and can choose the wrong order."], "caution": "Some of these results are doubtful; see the notes after them.", "structure": {"cell": {"a": 8.899, "b": 8.982, "c": 9.437}, "sites": [["Sc", "8l", 0, 0.2033, 0.1868], ["Sc", "8m", 0.2839, 0, 0.2384], ["Sc", "8n", 0.3114, 0.2835, 0], ["Fe", "4e", 0.1243, 0, 0], ["Fe", "4i", 0, 0, 0.3854], ["Sn", "2b", 0, 0.5, 0.5], ["Sn", "2d", 0.5, 0, 0.5]], "relaxed_in": "r²SCAN", "starting_structure": "a calculated one from the Alexandria database"}, "values": {"anisotropy_constant_MJ_per_m3": 0.0048, "anisotropy_energy_meV_per_magnetic_atom": 0.0028, "easy_axis": "c", "hard_axis": "a", "direction_is_clear_of_the_k_point_error": false, "spin_magnetisation_T": 0.09, "orbital_moments_μB": {"spins along c": {"Sc2": 0.0, "Sc3": -0.006, "Fe1": 0.047, "Fe2": 0.04}, "spins along b": {"Sc2": -0.004, "Sc3": -0.001, "Fe1": 0.044, "Fe2": 0.04}}}, "ground_state": {"method": "r²SCAN", "program": "dft", "energy_above_hull_meV_per_atom": 51, "magnetic_order": "ferromagnetic"}, "notes_on_the_results": {"notes": ["Spin–orbit coupling is added to the collinear state by second variation. In r²SCAN the spin moments within atomic spheres are Sc1 −0.26, Sc2 −0.18, Sc3 −0.26, Fe1 2.13, Fe2 2.02 μB.", "The easiest direction comes out as c. Spins along b cost 0.0028 meV per magnetic atom more, and along a, the hardest, 0.0214. The barrier between the first two is K = 0.0048 MJ/m³, to within about 0.0079 from the k-points and how they are summed. K is too near its error, so which direction is easier isn't settled.", "In meV per magnetic atom, the energy along b less that along c is made of −0.0219 from spin–orbit coupling in second variation with smearing, −0.0008 from removing the smearing and +0.0255 from the dipolar fields between the atoms (without a sample's shape). Half the change in each element's spin–orbit energy is Sc −0.0032, Fe −0.0053, Sn −0.0126. That splits what two elements cause together equally between them, and would add up to the first part if second order were exact.", "Orbital moments are means over a site's atoms, projected on orthogonalised (Löwdin) atomic orbitals, in second variation, and positive where parallel to the atom's spin.", "The anisotropy field 2|K|/M would be 0.127 T and the hardness 0.82, but no field, magnetic hardness or energy product is given as a value, since K's sign isn't settled.", "The dipolar part is summed over the spin density of the run without spin–orbit coupling. It leaves out each atom's field on itself, taking an atom to be all the points that lie nearest to it. With touching spheres as the atoms, it would be +0.0287 meV per magnetic atom, in place of +0.0255.", "In its projected form, r²SCAN sees the spin density only along the direction that is being tested, so a tilt of the spins away from that direction has no exchange field.", "The finest k-mesh has 864 points. The directions' energies are summed on it by tetrahedra, which have no smearing but converge more slowly with the k-mesh. The density, the spin and orbital moments and the elements' shares have a Gaussian smearing of 0.1 eV. The PAW data and the cutoff, of 561 eV, are the defaults of the DFT code."]}, "run_times": {"this_property": ["r²SCAN single point (18 atoms, 108 k-points, spin-polarised): 64 s on 8 vCPUs (Intel Xeon).", "NumPy and SciPy, dipolar sum over the spin density: 18 s on 8 vCPUs (Intel Xeon).", "r²SCAN single point with force-theorem magnetic anisotropy, continued from the converged state (18 atoms, 108 k-points, 864-point k-mesh for the non-self-consistent bands, spin-polarised): 7.5 min on 8 vCPUs (Intel Xeon).", "Together these used 71 vCPU-minutes."]}}